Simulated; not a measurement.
{"formula": "YBi(BO3)2", "space_group": "R-3", "property": "electric field gradients and quadrupole couplings", "method": {"name": "r²SCAN", "program": "dft", "known_error": "In our tests on 74 crystals, 83 quadrupole couplings of various elements lay typically 10% from the measured ones, and within 25% four times in five, though small ones can be far off."}, "notes": ["The gradients are for atoms at rest. Vzz is the tensor's principal value of largest size. A coupling is the size of eQVzz/h, for the isotope's tabulated quadrupole moment Q (Stone, IAEA, INDC(NDS)-0833, 2021, and for Bi arXiv:2503.19488). The gradients are calculated with harder PAW data than usual, which can change the gradients at elements other than Bi by about a tenth.", "Spin–orbit coupling is left out, which can move the gradients at and beside Bi. In our tests it moved some heavy elements' by next to nothing, and Bi's in Bi₂Se₃ by over half.", "The remaining notes are on the crystal's structure and ground state.", "With spin–orbit coupling a gap in r²SCAN is usually too narrow, so it needn't be nearer the real one than the gap without."], "values": {"sites": {"Y": {"Vzz_1e21_V_per_m2": -4.99, "asymmetry": 0.0}, "Bi": {"Vzz_1e21_V_per_m2": -6.82, "asymmetry": 0.0, "Vzz_axis": "along c", "isotope": "209Bi", "quadrupole_coupling_size_MHz": 69.6, "highest_NQR_line_MHz": 11.6}, "B": {"Vzz_1e21_V_per_m2": 3.13, "asymmetry": 0.0, "isotope": "11B", "quadrupole_coupling_size_MHz": 3.07, "highest_NQR_line_MHz": 1.53}, "O": {"Vzz_1e21_V_per_m2": -5.84, "asymmetry": 0.77, "isotope": "17O", "quadrupole_coupling_size_MHz": 3.61, "highest_NQR_line_MHz": 0.993}}}, "structure": {"cell": {"a": 5.052, "c": 16.888}, "sites": [["Y", "3a", 0, 0, 0], ["Bi", "3b", 0, 0, 0.5], ["B", "6c", 0, 0, 0.2512], ["O", "18f", 0.0155, 0.2802, 0.7485]], "relaxed_in": "r²SCAN", "starting_structure": "a calculated one, made by putting other elements into a structure from the Materials Project or the Crystallography Open Database and relaxing it with the learned potential PET-OMat"}, "ground_state": {"method": "r²SCAN", "program": "dft", "energy_above_hull_meV_per_atom": 23, "magnetic_order": "none"}, "notes_on_the_results": {"notes": ["By Löwdin's projections, Bi's p orbital along the axis of Vzz holds 0.49 electrons, and the two across it 0.46 each on average. These counts move charge from anions to cations, so they compare only between sites with like neighbours, and to about 0.03 electron. In our tests an imbalance of under 0.2 electron followed the gradient poorly.", "The remaining notes are on the crystal's structure and ground state.", "Without spin–orbit coupling, a wide gap in r²SCAN of an oxide of Bi is typically within about 10% of the measured edge of absorption."]}, "run_times": {"this_property": ["r²SCAN single point with electric field gradients (10 atoms, 320 k-points, 800 eV cutoff): 12 s on 4 vCPUs (AMD EPYC).", "r²SCAN single point (10 atoms, 320 k-points): 9 s on 4 vCPUs (AMD EPYC).", "Together these used 84 vCPU-seconds."]}}